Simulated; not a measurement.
{"property": "XPS core-level shifts at a defect", "host": "bixbyite Y₂O₃", "formula": "Y2O3", "space_group": "Ia-3", "defect": "Bi on a site of Y", "symbol": "Bi_Y(+2)", "charge": 2, "series": ["Core-level shifts of Bi in bixbyite Y₂O₃", "Core-level shifts of the host's atoms around a guest on a site of Y in bixbyite Y₂O₃"], "method": "Every value is calculated by DFT, and not measured, in the plane-wave PAW program VASP 6.6.1. The cell has 160 sites, on a lattice from r²SCAN in our DFT code, with one mean-value k-point, a cutoff of 410 eV and the PAW files Bi_d, O and Y_sv. The start is the lowest state of this charge in an earlier search of many sites, shapes and spins, in r²SCAN and HSE06. Its relaxation is in the meta-GGA r²SCAN, as a closed shell. That state's bonds, charges and core levels are used to choose at most three atoms, within 5.5 Å of the defect. On that structure, r²SCAN, the screened hybrid HSE06 and the GGA PBEsol give each one's binding energy as the difference of two total energies (ΔSCF), without and with a whole core hole. Its electron leaves the cell, the valence electrons relax, and the atoms and the other core electrons are held. The hole has no spin, and there is no spin–orbit coupling. Such an energy holds a constant of the PAW file, so only its shift is given, from a reference in the same supercell. Our own code aligns each cell with the perfect one by its far atoms' core levels, and takes out the potential of a charged defect's images, as Kumagai and Oba's point charges (Phys. Rev. B 89, 195205) in the crystal's calculated static permittivity. Bader charges are from critic2, with the smooth valence density summed in the whole density's basins, so they can differ from all-electron ones. The warm-ups start from neutral atoms' density, which in a charged cell draws a harmless warning from VASP's mixer (BRMIX).", "definitions": "A positive shift is to a higher binding energy. It's that between two peaks of one sample, with one Fermi level, in the limit of few defects. A defect that moves the Fermi level also moves all the peaks together, which isn't counted. A charged defect's own potential is counted, with no screening by free carriers or by a nearby defect of the other sign. The initial-state part is from the Kohn–Sham core level in the ground state, and the screening part is the rest, which is negative where the electrons screen the hole better than at the reference. The final state is the one that an SCF with a closed shell reached, and there are no satellites, widths or intensities. Few atoms lie beside a dilute defect, so a shift doesn't show that its peak could be seen. A small v is a vacancy.", "lab_check": "This method missed its lab check, whose mark was a mean miss of 25%. On 36 shifts of a host's atom with one or two known bonds changed, r²SCAN's mean miss was 0.63 eV, or 56% of the measured shifts' mean size (59% in HSE06 and 52% in PBEsol). Of the 34 that were measured at 0.3 eV or more, it gave 33 the right sign and 1 almost no shift, but it gave the smaller shift of Si–H in silicon the wrong sign. All are lines of O, C, Si, Ge or As, so no metal's line was checked, and none was measured at a lone defect in a bulk crystal. They are of the same bond at a surface, at an interface or in a film, where its strain, screening and charge differ. Our shift was too large in 13 of the 14 where our defect was charged (mostly O–H), and too small in 15 of the 22 where it was neutral. On 6 shifts between two forms of a guest, mostly in heavily doped or implanted samples, r²SCAN's mean miss was 2.55 eV (89%), with every sign right. Most of that miss is from two shifts in SiO₂ between forms of opposite charge, which it made about 2.5 times too large.", "known_error": "In our tests in r²SCAN, a cell about twice as large moved 35 shifts at 16 charged defects by a mean 0.02 eV (1.5% of their mean size) and at most 0.08, and 12 shifts at 6 neutral ones by a mean 0.04 eV (6%) and at most 0.15, at a deep defect in silicon. A cutoff of 600 eV with harder PAW files for the light elements moved 20 shifts by a mean 0.01 eV (0.7%). Like atoms' core levels in the perfect cells differ by up to 0.04 eV, and mostly by under 0.01, so a shift of under 0.1 eV means little. Searching 47 defects again, with three times the random moves, found a state that was over 0.1 eV lower at 5 of their 154 stable charges (3%), all in oxides.", "notes": ["Bi's PAW file holds its 5s and 5p shells frozen. It wasn't tested, but in our tests on gas molecules such files made W's and Pt's 4f shifts 31 and 4% larger than all-electron ΔSCF's in PySCF."], "lines": [{"line": "Bi 4f", "atom": "Bi1", "which": "the defect's own Bi", "neighbours_in_r²SCAN": "6 O at 2.14 Å", "Bader_charge_in_r²SCAN_e": 2.5, "against": "the line of Bi_Y(0) in the same crystal", "note": "With the hole the lowest empty level lies only 0.19 eV in r²SCAN and 0.13 eV in PBEsol above the highest filled one, at this k-point. So some charge may have fallen towards that hole, or another final state may lie close by, and this shift is less sure.", "shift_eV": {"r²SCAN": 1.17, "HSE06": 1.29, "PBEsol": 1.07}, "agreement_between_methods": "The three methods agree on the sign. They span 0.22 eV, or 19% of their mean size.", "parts_in_r²SCAN_eV": {"initial_state": 1.29, "screening": -0.12}, "alignment_and_images_included_in_r²SCAN_eV": 0.46, "reference_sites_in_r²SCAN": [{"neighbours": "6 O at 2.37 Å", "Bader_charge_e": 1.89}]}, {"line": "O 1s", "atom": "O4", "which": "the O whose bonds the defect changes most, or one of several such, which is on or near a site of its own, 2.1 Å from the nearest part of the defect", "neighbours_in_r²SCAN": "1 Bi at 2.14 Å and 3 Y at 2.32 to 2.42 Å", "Bader_charge_in_r²SCAN_e": -1.32, "against": "the line of O in the perfect crystal", "shift_eV": {"r²SCAN": 1.17, "HSE06": 1.25, "PBEsol": 1.08}, "agreement_between_methods": "The three methods agree on the sign. They span 0.17 eV, or 15% of their mean size.", "parts_in_r²SCAN_eV": {"initial_state": 1.55, "screening": -0.38}, "alignment_and_images_included_in_r²SCAN_eV": 0.53, "reference_sites_in_r²SCAN": [{"neighbours": "4 Y at 2.25 to 2.33 Å", "Bader_charge_e": -1.47}]}, {"line": "Y 3d", "atom": "Y10", "which": "of the Y at and around the defect, the one with the largest initial-state shift, which is on or near a site of its own, 3.6 Å from the nearest part of the defect", "neighbours_in_r²SCAN": "6 O at 2.21 to 2.42 Å", "Bader_charge_in_r²SCAN_e": 2.2, "against": "the line of Y on the same kind of site in the perfect crystal", "shift_eV": {"r²SCAN": 0.68, "HSE06": 0.71, "PBEsol": 0.64}, "shift_from_the_mean_line_of_all_its_sites_eV": {"r²SCAN": 0.65, "HSE06": 0.68, "PBEsol": 0.62}, "agreement_between_methods": "The three methods agree on the sign. They span 0.07 eV, or 10% of their mean size.", "parts_in_r²SCAN_eV": {"initial_state": 0.68, "screening": 0.0}, "alignment_and_images_included_in_r²SCAN_eV": 0.51, "reference_sites_in_r²SCAN": [{"share": 0.25, "neighbours": "6 O at 2.28 Å", "Bader_charge_e": 2.21, "shift_from_the_mean_eV": 0.08}, {"is_this_atom's": true, "share": 0.75, "neighbours": "6 O at 2.25 to 2.33 Å", "Bader_charge_e": 2.2, "shift_from_the_mean_eV": -0.03}]}], "structure_in_r²SCAN": {"shape": "One Bi lies on a 6-fold site of Y, with 6 O at 2.14 Å. The site of Y that holds Bi is of kind 1 of 2, which has 6 O at 2.28 Å in the perfect crystal.", "largest_force_eV_per_Å": 0.03, "triplet_above_the_closed_shell_at_this_structure_and_k_point_eV": 2.42, "nearest_and_most_shifted_atoms": {"columns": "atom, x, y and z (Å from the defect's middle), Bader charge (e), and initial-state shift (eV; Bi 4f, O 1s and Y 3d) from its own site in the perfect crystal, or for one of the defect's own atoms from its reference", "rows": ["Bi1 0.000 0.000 0.000 +2.50 +1.29", "O2 -1.322 0.914 -1.408 -1.32 +1.55", "O3 1.321 -0.914 1.409 -1.32 +1.55", "O4 1.409 1.322 -0.915 -1.32 +1.55", "O5 0.915 -1.409 -1.321 -1.32 +1.55", "O6 -0.915 1.409 1.322 -1.32 +1.54", "O7 -1.408 -1.322 0.915 -1.32 +1.54", "Y8 -0.008 2.690 -2.318 +2.20 +0.68", "Y9 2.690 -2.318 -0.009 +2.20 +0.68", "Y10 2.318 0.009 -2.690 +2.20 +0.68", "Y11 -2.690 2.318 0.009 +2.20 +0.68", "Y12 0.009 -2.690 2.318 +2.20 +0.68", "Y13 -2.318 -0.009 2.690 +2.20 +0.68", "Y14 0.043 2.672 3.022 +2.20 +0.53", "Y15 2.672 3.021 0.044 +2.20 +0.53", "Y16 -0.043 -2.672 -3.021 +2.20 +0.53"]}, "references": {"Bi_Y(0)": "One Bi lies on a 6-fold site of Y, with 6 O at 2.37 Å. The site of Y that holds Bi is of kind 1 of 2, which has 6 O at 2.28 Å in the perfect crystal."}, "primitive_cell_Å": ["5.3045 5.3045 5.3045", "5.3045 -5.3045 -5.3045", "-5.3045 5.3045 -5.3045"], "supercell_matrix": [[-1, 1, 0], [0, -1, 1], [1, 2, 1]], "nearest_image_Å": 15}, "run_times": ["r²SCAN relaxation in VASP, with core levels and a triplet's single point, 2 runs (160 atoms): 1,184 to 1,726 s each on 16 vCPUs (AMD EPYC, Intel Xeon).", "r²SCAN relaxation of the perfect cell in VASP, with core levels and Bader charges (160 atoms): 566 s on 16 vCPUs (AMD EPYC).", "r²SCAN single point in VASP, and its Bader charges in critic2, 3 runs (160 atoms): 499 to 779 s each on 16 vCPUs (AMD EPYC, Intel Xeon).", "r²SCAN single points without a core hole and with each, in VASP, from a semilocal warm-up, 4 runs (160 atoms): 647 to 3,636 s each on 16 vCPUs (AMD EPYC, Intel Xeon).", "HSE06 single point without a core hole, in VASP, from a semilocal warm-up, 3 runs (160 atoms): 3,732 to 4,239 s each on 16 vCPUs (AMD EPYC).", "HSE06 single point with a core hole, in VASP, from a semilocal warm-up, 7 runs (160 atoms): 2,251 to 4,084 s each on 16 vCPUs (AMD EPYC, Intel Xeon).", "PBEsol single points without a core hole and with each, in VASP, from a semilocal warm-up, 4 runs (160 atoms): 494 to 1,552 s each on 16 vCPUs (AMD EPYC, Intel Xeon).", "PBEsol single point without a core hole, in VASP, from a semilocal warm-up (160 atoms): 256 s on 16 vCPUs (AMD EPYC)."]}